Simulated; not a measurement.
{"formula": "Bi2ClF5", "space_group": "Immm", "property": "refractive index and optical absorption", "method": {"name": "r²SCAN with spin–orbit coupling, by independent particles, with the shift that would give HSE06's gap without the coupling, and without excitons, local fields or phonons", "program": "dft", "known_error": "In our tests it missed 15 measured gaps of compounds of Tl, Pb or Bi by 0.4 eV on average, mostly too low, and eight refractive indices were 4% too high."}, "notes": ["Each transition is smeared by 0.1 eV, which limits how well an onset is placed.", "The remaining notes are on the crystal's structure and ground state.", "Without spin–orbit coupling, the gap in r²SCAN of a compound of Pb, Bi or Po can be far wider than the real one, as it is in PbTe and Bi₂Te₃.", "With spin–orbit coupling a gap in r²SCAN is usually too narrow, so it needn't be nearer the real one than the gap without."], "values": {"refractive_index_at_long_wavelengths": 2.01, "electronic_permittivity": 4.02, "refractive_index_at_589_nm": 2.08, "refractive_index_at_589_nm_by_polarisation": {"along a": 2.1, "along b": 1.92, "along c": 2.2}, "birefringence_at_long_wavelengths": 0.218, "birefringence_at_589_nm": 0.273, "abbe_number": 19, "onset_of_direct_absorption_at_1_per_μm_eV": 4.1, "onset_above_band_gap_eV": 0.02, "onset_of_direct_absorption_at_10_per_μm_eV": 4.38, "direct_absorption_at_589_nm_per_μm": 0, "efficiency_of_an_ideal_solar_cell_0.5_μm_thick_by_direct_absorption_percent": 0.0}, "structure": {"cell": {"a": 3.867, "b": 7.215, "c": 9.126}, "sites": [["Bi", "4i", 0, 0, 0.2605], ["Cl", "2b", 0, 0.5, 0.5], ["F", "2c", 0.5, 0.5, 0], ["F", "8l", 0, 0.3224, 0.1789]], "relaxed_in": "r²SCAN", "starting_structure": "a calculated one from the Alexandria database"}, "ground_state": {"method": "r²SCAN", "program": "dft", "energy_above_hull_meV_per_atom": 17, "magnetic_order": "none"}, "notes_on_the_results": {"notes": ["Every transition is moved up by 0.64 eV, which without the coupling would make the least direct gap 5.25 eV, as in HSE06. The coupling narrows r²SCAN's least direct gap by 1.15 eV, to 3.46 eV, which the shift makes 4.10 eV. It narrows r²SCAN's band gap by 0.91 eV, and the same change turns the 4.99 eV in HSE06 into 4.08 eV.", "Some polarisation reaches 1 per μm at 4.10 eV, and at 4.19 eV all of them do, a spread of 0.09 eV. By axis, it is first reached at 4.19 eV along a, 4.18 eV along b and 4.10 eV along c.", "Up to 11 eV, the mean ε₂, smoothed by 0.1 eV, has peaks of 5.5 at 4.9 eV and 5.0 at 7.2 eV.", "Without the coupling, by the same functional and shift, absorption would reach 1 per μm at 5.25 eV, which is 0.26 eV above its band gap of 4.99 eV; the spread between polarisations would be 0.33 eV; the index at 589 nm would be 1.99; the Abbe number would be 27.9; a film's efficiency would be 0.0%."]}, "run_times": {"this_property": ["r²SCAN single point, 2 runs (8 atoms): 5 s (80 k-points) and 7 s (288 k-points) on 4 vCPUs (AMD EPYC).", "HSE06 single point with band energies (8 atoms, 45 k-points, bands at 10 k-points): 10 s on 16 vCPUs (AMD EPYC).", "r²SCAN+SOC single point with band energies (8 atoms, 80 k-points, with a search for the band edges over many further k-points): 6 s on 16 vCPUs (AMD EPYC).", "r²SCAN+SOC single point with independent-particle optics (8 atoms, 144 k-points, 9,216-point k-mesh for the optics, 126 bands): 5.7 min on 16 vCPUs (AMD EPYC).", "r²SCAN single point with independent-particle optics (8 atoms, 144 k-points, 9,216-point k-mesh for the optics, 63 bands): 55 s on 16 vCPUs (AMD EPYC).", "r²SCAN single point with independent-particle optics (8 atoms, 135 k-points, 63 bands, k·p interpolation between the k-points): 22 s on 4 vCPUs (AMD EPYC).", "Together these used 1.9 vCPU-hours."]}}